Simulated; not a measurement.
{"formula": "Ce2ZrGeN5", "space_group": "Cmc2_1", "property": "relaxed structure and formation energy", "method": {"name": "r²SCAN", "program": "dft", "known_error": "On compounds other than oxides and halides in our tests, it missed measured formation enthalpies by 0.06 eV per atom and volumes by 1.6% on average. Its competing phases and elements may have used any of our builds. Put on one zero, their energies agreed within 0.13 meV per atom in nine of ten, but about one magnetic run in fifty ended in another state."}, "notes": ["A learned potential took the relaxation's first steps, and DFT finished it. No distortion of lower symmetry was looked for, except any that an order of spins or orbitals brings, so the crystal may be unstable against one.", "The hull is built from a list of measured and predicted phases of these elements, in the same method. Most of those were relaxed by a learned potential and then loosely by DFT, which in a few left the potential's cell as it was.", "In our tests the cohesive energies of 22 transition metals missed by 0.4 eV per atom on average, and a compound carries its elements' errors in proportion.", "The states at the Fermi level are averaged over about 0.1 eV.", "A label such as Ce1 counts that element's sites, in the structure's order.", "The formation energy is relative to fcc Ce, ω-Zr (lower in r²SCAN than its usual form), diamond Ge and N₂ molecules.", "Our list of phases has no other structure of this formula, so none was compared.", "r²SCAN leaves the 4f electron of trivalent Ce at the Fermi level, which can make an insulator a metal. A partly filled 4f shell has several states in r²SCAN, and a calculation can end in one that is up to 0.1 eV per atom above the lowest.", "r²SCAN can give a metal moments that are too large, or that the real one lacks, and can choose the wrong order.", "The moment on Ce is the spin alone, without the orbital moment, which opposes the spin and is usually larger."], "structure": {"cell": {"a": 3.278, "b": 13.866, "c": 10.418}, "sites": [["Ce", "4a", 0, 0.1207, 0], ["Ce", "4a", 0, 0.1357, 0.4224], ["Zr", "4a", 0, 0.2174, 0.705], ["Ge", "4a", 0, 0.4972, 0.2324], ["N", "4a", 0, 0.0518, 0.6649], ["N", "4a", 0, 0.2882, 0.058], ["N", "4a", 0, 0.2966, 0.3459], ["N", "4a", 0, 0.3693, 0.6959], ["N", "4a", 0, 0.496, 0.9121]], "relaxed_in": "r²SCAN", "before_relaxation": {"source": "a calculated one from the Alexandria database", "space_group": "Cmc2_1", "cell": {"a": 3.297, "b": 13.921, "c": 10.407}, "sites": [["Ce", "4a", 0, 0.1225, 0], ["Ce", "4a", 0, 0.1351, 0.4243], ["Zr", "4a", 0, 0.2185, 0.7062], ["Ge", "4a", 0, 0.4954, 0.2331], ["N", "4a", 0, 0.053, 0.6632], ["N", "4a", 0, 0.2872, 0.0581], ["N", "4a", 0, 0.2981, 0.3496], ["N", "4a", 0, 0.3705, 0.6961], ["N", "4a", 0, 0.498, 0.9149]]}}, "values": {"formation_energy_eV_per_atom": -1.324, "energy_above_hull_meV_per_atom": 8, "cohesive_energy_eV_per_atom": 5.93, "band_gap_eV": 0.0, "states_at_fermi_level_per_eV_per_atom": 0.46, "unenhanced_sommerfeld_coefficient_mJ_per_K2_per_mol_of_atoms": 1.09, "density_g_per_cm3": 7.21, "volume_Å3_per_atom": 13.15, "magnetic_order": "ferrimagnetic", "kind_of_order_is_decided_in_this_method": true, "net_moment_μB_per_formula_unit": 0.15, "dimensions_of_bonding": 3, "is_polar": true, "nearest_neighbours_Å": {"Ge–N": 1.87, "Zr–N": 2.11, "Ce–N": 2.37}, "neighbours": {"Ce1": "8 N (7 at 2.40 to 2.62 and 1 at 2.94 Å), 5 Ce (2 at 3.28, 1 at 3.65 and 2 at 3.84 Å), 3 Zr (1 at 3.35 and 2 at 3.51 Å) and 4 Ge (2 at 3.39 and 2 at 3.62 Å) [1 more N at 3.62 Å]", "Ce2": "8 N (5 at 2.37 to 2.46 and 3 at 2.78 to 2.87 Å), 3 Zr (1 at 3.15 and 2 at 3.46 Å), 2 Ge at 3.21 Å and 5 Ce (2 at 3.28, 1 at 3.65 and 2 at 3.84 Å)", "Zr": "6 N at 2.11 to 2.33 Å, 6 Ce at 3.15 to 3.51 Å, 2 Zr at 3.28 Å and 2 Ge at 3.41 Å [ZrN₆ octahedron, uneven bonds, angles 81 to 97°]", "Ge": "4 N (1 at 1.87, 1 at 1.89 and 2 at 1.91 Å) and 2 Ce at 3.21 Å [GeN₄ tetrahedron, angles 99 to 118°]", "N1": "2 Ge at 1.91 Å (118° apart), 1 Zr at 2.33 Å and 2 Ce at 2.78 and 2.94 Å", "N2 and N3": "2 Zr at 2.21 to 2.24 Å and 3 Ce at 2.37 to 2.57 Å", "N4": "1 Ge at 1.89 Å, 1 Zr at 2.11 Å (Ge–N–Zr 166°) and 4 Ce (2 at 2.62 and 2 at 2.87 Å)", "N5": "1 Ge at 1.87 Å and 4 Ce (2 at 2.46 and 2 at 2.55 Å)"}, "shortest_distances_of_other_pairs_Å": {"Ge–Ge": 3.28}, "lowest_mixture_of_other_formulas": [{"formula": "Ce3N4", "space_group": "R-3m", "share_of_atoms": 0.389, "formation_energy_eV_per_atom": -1.582, "structure_is_by_analogy": true}, {"formula": "CeZr2N4", "space_group": "Cmcm", "share_of_atoms": 0.389, "formation_energy_eV_per_atom": -1.76, "structure_is_from": "Alexandria"}, {"formula": "Ge3N4", "space_group": "P6_3/m", "share_of_atoms": 0.194, "formation_energy_eV_per_atom": -0.164, "structure_is_from": "the Materials Project"}, {"formula": "Ge", "share_of_atoms": 0.028}], "energy_above_that_mixture_meV_per_atom": 8}, "notes_on_the_results": {"notes": ["Through its 8 N, Ce1 shares faces with 3 Ce, edges with 3 Ce, 3 Zr and 2 Ge, and corners with 4 Ce, 3 Zr and 2 Ge. Through its 8 N, Ce2 shares faces with 3 Ce and 1 Zr, edges with 3 Ce, 2 Zr and 2 Ge, and corners with 4 Ce, 2 Zr and 2 Ge. Through its 6 N, Zr shares a face with 1 Ce, edges with 5 Ce and 2 Zr, and corners with 5 Ce and 3 Ge. Through its 4 N, Ge shares edges with 4 Ce, and corners with 4 Ce, 3 Zr and 2 Ge (Ge–N–Ge 118°)."]}, "run_times": {"relaxation_and_ground_state": ["The learned potential PET-MAD, first guess at the structure, which DFT may not use (18 atoms): 10 s on 4 vCPUs (Intel Xeon).", "r²SCAN single point, 2 runs (18 atoms): 50 s (180 k-points, light settings) and 54 s (81 k-points, spin-polarised) on 4 vCPUs (Intel Xeon).", "r²SCAN single point, 18 runs (spin-polarised): from 10 s (18 atoms, 192 k-points, light settings) to 2.6 min (36 atoms, 96 k-points, light settings) on 16 vCPUs, summing to 16 min.", "r²SCAN relaxation, 2 runs (spin-polarised): 78 s (18 atoms, 180 k-points, 7 steps) and 2.0 min (36 atoms, 108 k-points, 5 steps) on 16 vCPUs (Intel Xeon).", "r²SCAN relaxation (36 atoms, 108 k-points, spin-polarised, 8 steps): 20 min on 32 vCPUs (AMD EPYC).", "r²SCAN single point (36 atoms, 192 k-points, spin-polarised): 27 min on 32 vCPUs (Intel Xeon).", "r²SCAN single point with band energies, 2 runs (36 atoms, 192 k-points, bands at 126 k-points, spin-polarised): 3.2 to 6.0 min each on 16 vCPUs (Intel Xeon).", "r²SCAN single point with band energies (36 atoms, 192 k-points, bands at 126 k-points, spin-polarised): 7.5 min on 16 vCPUs (AMD EPYC).", "Together these used 35 vCPU-hours."]}}